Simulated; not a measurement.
{"formula": "YHg", "space_group": "Pm-3m", "property": "phonon spectrum", "method": {"name": "harmonic phonons by finite displacements in r²SCAN", "program": "The DFT code for the forces and phonopy 4.13 for the interpolation, with our own scripts for the force constants and sums", "known_error": "In our tests on crystals that r²SCAN makes metals without moments, the entropy at 298 K was typically 2% from the measured one and at worst 13% too low (13 crystals), the highest optical frequency at Γ, without any longitudinal shift, typically 4% and at worst 14% (14), and the zone's boundary wasn't tested."}, "notes": ["The force constants are from frozen waves at 6 distinct wavevectors, on a superlattice that is at least 12 Å across.", "The electrons are smeared by 0.15 eV, which weakens any anomaly that comes from the Fermi surface.", "The sums over the modes are given whether or not the crystal survives to each temperature, and leave out anharmonicity, thermal expansion and the electrons' part.", "The k-points can move a metal's low modes far: in our tests a denser mesh raised one by half in one metal, and made a large imaginary one real in another.", "An instability that the Fermi surface causes between the calculated wavevectors could be missed, as could a weak one to a uniform strain.", "The Debye temperature is that of a Debye spectrum with the same mean frequency, and can lie far from the usual one, which rests on the sound waves.", "The dispersion's lines are in the reciprocal axes of the conventional cell, and run from Γ up to the wave that doubles the primitive cell. A point with * is interpolated, which is least sure for the lowest branches, and can make a real mode imaginary.", "The values leave out spin–orbit coupling."], "values": {"has_imaginary_modes": false, "highest_frequency_cm-1": 153, "optical_frequencies_at_gamma_cm-1": [98, 98, 98], "frequencies_at_zone_boundary_cm-1": {"M": [33, 33, 52, 54, 153, 153], "X": [54, 54, 64, 95, 95, 151], "R": [56, 56, 56, 138, 138, 138]}, "dispersion_cm-1": {"(ζ, 0, 0)": {"ζ = 0": [0, 0, 0, 98, 98, 98], "ζ = 1/8*": [21, 21, 34, 97, 97, 106], "ζ = 1/4*": [39, 39, 55, 96, 96, 125], "ζ = 3/8*": [50, 50, 63, 95, 95, 144], "ζ = 1/2": [54, 54, 64, 95, 95, 151]}, "(ζ, ζ, 0)": {"ζ = 0": [0, 0, 0, 98, 98, 98], "ζ = 1/8*": [24, 28, 47, 96, 105, 107], "ζ = 1/4": [35, 45, 62, 88, 126, 127], "ζ = 3/8*": [35, 48, 51, 69, 146, 146], "ζ = 1/2": [33, 33, 52, 54, 153, 153]}, "(ζ, ζ, ζ)": {"ζ = 0": [0, 0, 0, 98, 98, 98], "ζ = 1/8*": [31, 31, 54, 103, 106, 106], "ζ = 1/4*": [48, 48, 53, 120, 124, 124], "ζ = 3/8*": [46, 54, 54, 133, 135, 135], "ζ = 1/2": [56, 56, 56, 138, 138, 138]}}, "density_of_states": {"bin_width_cm-1": 10, "percent_of_modes": [0, 0, 1, 12, 14, 21, 3, 1, 2, 7, 6, 6, 5, 8, 11, 2]}, "mean_frequency_cm-1": 84, "mean_frequency_by_element_cm-1": {"Y": 114, "Hg": 54}, "debye_temperature_of_the_mean_frequency_K": 161, "widest_gap_cm-1": 0, "zero_point_energy_meV_per_atom": 15.6, "vibrational_free_energy_meV_per_atom": {"50 K": 13, "100 K": 3, "200 K": -32, "298 K": -79, "600 K": -268, "1000 K": -579}, "vibrational_entropy_J_per_K_mol_atoms": {"50 K": 11.9, "100 K": 25.2, "200 K": 41.2, "298 K": 50.9, "600 K": 68.2, "1000 K": 80.9}, "isochoric_heat_capacity_J_per_K_mol_atoms": {"50 K": 15.8, "100 K": 21.7, "200 K": 24.0, "298 K": 24.5, "600 K": 24.8, "1000 K": 24.9}, "isochoric_specific_heat_at_298_K_J_per_g_K": 0.169, "mean_on_site_force_constant_N_per_m": {"Y": 73, "Hg": 40}, "rms_displacement_along_one_axis_at_298_K_Å": {"Y": 0.105, "Hg": 0.13}, "rms_displacement_along_one_axis_at_0_K_Å": {"Y": 0.044, "Hg": 0.042}}, "structure": {"cell": {"a": 3.705}, "sites": [["Y", "1a", 0, 0, 0], ["Hg", "1b", 0.5, 0.5, 0.5]], "relaxed_in": "r²SCAN", "starting_structure": "a measured one from the Crystallography Open Database"}, "ground_state": {"method": "r²SCAN", "program": "dft", "energy_above_hull_meV_per_atom": 0, "magnetic_order": "none"}, "notes_on_the_results": {"notes": ["The zone's boundary is listed only where a wave doubles the cell. The softest mode there has 89% of its kinetic energy on Hg and 11% on Y. Hg moves furthest.", "The spectrum has no gap wider than 6 cm⁻¹."]}, "run_times": {"this_property": ["r²SCAN single point (2 atoms, 6,912 k-points): 16 s on 4 vCPUs (Intel Xeon).", "r²SCAN single point, 7 runs: from 30 s (4 atoms, 3,456 k-points) to 1.7 min (8 atoms, 1,728 k-points) on 16 vCPUs (Intel Xeon), summing to 6.8 min.", "phonopy, phonon spectrum and thermal properties from given force constants (2 atoms): 3 s on 4 vCPUs (Intel Xeon).", "phonopy, phonon density of states from given force constants (2 atoms): 3 s on 4 vCPUs (Intel Xeon).", "phonopy, phonon dispersion from given force constants (2 atoms): 1 s on 4 vCPUs (Intel Xeon).", "Together these used 1.8 vCPU-hours."]}}